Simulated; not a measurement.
{"formula": "Gd2Sn2O7", "space_group": "Fd-3m", "property": "core-level shift in X-ray photoemission", "of": {"line": "O 1s", "reference": "IrO₂, in space group 136"}, "method": {"name": "r²SCAN without spin–orbit coupling, with a core electron taken out of one atom in a supercell of 88 atoms, and the valence electrons relaxed (ΔSCF). Our own script subtracts the reference crystal's result", "program": "VASP 6.6.1, with our DFT code and pydefect 0.10.1 for a charged supercell's images", "known_error": "Our only tests on magnets were ten lines of Fe, Co, Ni, NiO, Co₃Sn₂S₂, CuBi₂O₄ and VN (to which r²SCAN gives moments), of which divalent Cu's lay 1.5 eV below the measured one, and the others from 0.7 below to 0.4 above, while in ionic oxides without moments most lines were about 1 eV too high."}, "notes": ["The spins were started in the crystal's antiferromagnetic order. The reference, IrO₂, is calculated with no moments allowed, so any shift includes what the moments themselves do.", "Counted from the valence band's top, as the known error's measurements of such crystals are too, a shift tells as much of that top as of the atom's charge. Counted from the Fermi level, as most spectra are, the line would lie higher by up to that top's real distance from the conduction band. The top is r²SCAN's, whose error differs between kinds of state, so a small shift between two crystals with unlike tops may be the functional's.", "The f states of Gd are treated as ordinary bands, without spin–orbit coupling or a correction for their correlation. If they lie at the valence band's top, the energy, which is counted from there, is less sure than usual.", "The sites of O are numbered as the structure lists them, and a value without a site is the mean over its atoms.", "A positive shift is a higher binding energy than the reference's. The initial-state part is from the level's depth in the ground state, and the screening part is positive where the hole is screened less well than in the reference. Satellites, vibrations and surfaces are left out.", "The level's depth is from the crystal's own cell, and the screening part from two runs of the supercell with the same settings, with the hole and without. There the hole's atom is a species of its own, and the others may have softer PAW files.", "The reference was calculated at its measured structure.", "The remaining notes are on the crystal's structure and ground state.", "The gap in r²SCAN is typically 20 to 30% too narrow, by our tests.", "r²SCAN can choose the wrong magnetic order, or give one to a crystal that really has none."], "structure": {"origin_choice": 2, "cell": {"a": 10.478}, "sites": [["Gd", "16c", 0, 0, 0], ["Sn", "16d", 0.5, 0.5, 0.5], ["O", "8a", 0.125, 0.125, 0.125], ["O", "48f", 0.4144, 0.125, 0.125]], "relaxed_in": "r²SCAN", "starting_structure": "a calculated one from the Materials Project"}, "values": {"binding_energy_from_the_valence_band_top_eV": 527.96, "binding_energy_shift_eV": -2.04, "initial_state_part_eV": -3.56, "screening_part_eV": 1.52, "binding_energy_from_the_valence_band_top_by_site_eV": {"O1": 527.96, "O2": 527.96}, "binding_energy_shift_by_site_eV": {"O1": -2.04, "O2": -2.04}, "initial_state_part_by_site_eV": {"O1": -3.58, "O2": -3.55}, "screening_part_by_site_eV": {"O1": 1.54, "O2": 1.51}, "counted_from": "the valence band's top", "reference_counted_from": "the Fermi level"}, "ground_state": {"method": "r²SCAN", "program": "our DFT code", "energy_above_hull_meV_per_atom": 0, "magnetic_order": "antiferromagnetic"}, "notes_on_the_results": {"notes": ["The hole leaves the supercell charged. The screening part includes a correction of +0.42 eV for its periodic images, with the electrons' permittivity of 4.6 that our DFT code gives in PBEsol."]}, "run_times": {"this_property": ["Our DFT code, PBEsol DFPT permittivity and Born charges with their ground state (22 atoms, 3×3×3 k-mesh, 4×4×4 k-mesh for the field's response in a reduced basis, spin-polarised): 2.4 min on 16 vCPUs (AMD EPYC).", "pydefect, image-charge correction: 2 s on 4 vCPUs (Intel Xeon).", "Its runs, timed or not, include those on its reference."]}}